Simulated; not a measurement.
{"formula": "ZrFe2", "space_group": "Fd-3m", "property": "relaxed structure and ground state", "method": {"name": "r²SCAN+D3", "program": "dft", "in_general": "The crystal is relaxed with density functional theory in a plane-wave PAW code, using r²SCAN+D3, with spin. That is r²SCAN, a meta-GGA functional, with the D3(BJ) correction for dispersion forces. DFT starts from a learned potential's guess (PET-MAD or PET-OMat) where that lies near the starting structure, and from the starting structure too where the guess goes far. A few collinear magnetic orders are tried wherever a moment survives, and the relaxation keeps the starting symmetry unless such an order lowers it. All this is at 0 K, for perfectly ordered crystals, without zero-point energy, spin–orbit coupling or a Hubbard U. D3 adds an attraction between pairs of atoms, whose strength goes by their elements and their numbers of neighbours. It is used with Becke–Johnson damping and without its three-body term. D4 has one, but its pair terms differ too, since they depend on charges and have other fitted numbers. In the binding between layers, chains or molecules, that difference outweighed the triples in about half of 38 crystals that we compared. For some elements the pairs' strength can change abruptly with the number of neighbours, which put steps of up to 75 meV per atom in the energies of their measured crystals as we scaled the cells. Such steps turned up with Cr, Mn, Fe, Co, Ni, Ge, Mo, Tc, Ru, Pd, In, Sn, W, Re, Tl and Pb, though seldom with some of them.", "caveats": ["In our tests, without D3, r²SCAN made most magnetic metals' net moments too large, a few by over half. A weak moment can be several times too large, and even a large one may not be real.", "r²SCAN puts the magnetic metals Cr, Fe and Co too low in energy beside many of their compounds, so one that has been made can seem unstable, most of all where that element is among its competing phases. In our tests, the formation energies of CoSb, Co₂P, Zr₂Co, HfCo₂, FeGe, FeSi and Cr₃Si lay about 0.1 to 0.2 eV per atom above measured ones, but those of Pt's alloys with Cr or Fe (CrPt₃, FePt, FePt₃ and Fe₃Pt) lay about as far below."]}, "notes": ["r²SCAN puts the magnetic metals Cr, Fe and Co too low in energy beside many of their compounds, so one that has been made can seem unstable, most of all where that element is among its competing phases. In our tests, the formation energies of CoSb, Co₂P, Zr₂Co, HfCo₂, FeGe, FeSi and Cr₃Si lay about 0.1 to 0.2 eV per atom above measured ones, but those of Pt's alloys with Cr or Fe (CrPt₃, FePt, FePt₃ and Fe₃Pt) lay about as far below.", "In our tests, without D3, r²SCAN made most magnetic metals' net moments too large, a few by over half. A weak moment can be several times too large, and even a large one may not be real.", "The dispersion term of r²SCAN+D3 can change abruptly with an atom's number of neighbours. As we scaled measured crystals' cells, this put steps of up to 43 meV per atom in the energies of some with Fe. We didn't check this crystal or its elements' references for such a step. One could make its cell and energy wrong."], "values": {"volume_Å3_per_atom": 14.68, "density_g_per_cm3": 7.65, "formation_energy_eV_per_atom": -0.207, "band_gap_eV": 0.0, "magnetic_order": "ferrimagnetic", "net_spin_moment_μB_per_formula_unit": 3.51, "largest_atomic_spin_moment_μB": 2.47}, "structure": {"origin_choice": 2, "cell": {"a": 7.064}, "sites": [["Zr", "8a", 0.125, 0.125, 0.125], ["Fe", "16d", 0.5, 0.5, 0.5]], "relaxed_in": "r²SCAN+D3", "starting_structure": "a measured one from the Crystallography Open Database", "before_relaxation": {"space_group": "Fd-3m", "origin_choice": 2, "cell": {"a": 7.087}, "sites": [["Zr", "8a", 0.125, 0.125, 0.125], ["Fe", "16d", 0.5, 0.5, 0.5]]}}, "measured": ["Measured at an unlisted temperature: a = 7.087 Å (Brückner et al., Physica Status Solidi 23, 475, 1967; COD 1523305). The relaxed volume is 1.0% smaller."], "notes_on_the_results": {"notes": ["Relaxed ZrFe₂: space group Fd-3m, 6 atoms in the primitive cell, 14.68 Å³ per atom, 7.65 g/cm³", "Neighbours: Zr has 12 Fe at 2.93 Å and 4 Zr at 3.06 Å. Fe has 6 Fe at 2.50 Å and 6 Zr at 2.93 Å [icosahedron].", "Formation energy: −0.207 eV per atom, from ω-Zr (space group P6/mmm; r²SCAN+D3 puts this form 16 meV per atom lower than hcp Zr) and ferromagnetic bcc Fe (space group Im-3m).", "Magnetism: ferrimagnetic, with a net moment of 3.51 μB per formula unit (μ₀M = 0.929 T). The moments within atomic spheres, whose radii are about 0.4 of each atom's shortest bond and so grow with it, are Zr −0.70, Fe 2.47 μB.", "This is the lowest state found from seven collinear starts. On the structure relaxed from parallel spins, rougher runs with fewer k-points give the states these energies in meV per Fe, by the share of Fe–Fe pairs that are opposed: parallel on Fe with Zr opposed, 0; 1/4 at 2.50 Å and half at 4.33 Å, +152; 1/3 at 2.50 Å and 2/3 at 4.33 Å, +241; 2/3 at 2.50 Å and 2/3 at 4.33 Å, +387. With each relaxed and with the full k-points, the best other state whose large spins aren't parallel lies 149 meV per Fe higher. The list leaves out further states, from +389 up.", "Band gap (r²SCAN+D3): none, so it is a metal. The density of states at the Fermi level, averaged over about 0.1 eV, is 0.59 per eV per atom. Its spin polarisation is 10%, in favour of the majority spin."]}, "run_times": {"this_calculation": ["r²SCAN+D3 single point, 2 runs (6 atoms, spin-polarised): 11 s (5×5×5 k-mesh) and 16 s (7×7×7 k-mesh, light settings) on 4 vCPUs (AMD EPYC).", "r²SCAN+D3 relaxation (6 atoms, 432 k-points, spin-polarised, 6 steps): 20 s on 4 vCPUs (AMD EPYC).", "r²SCAN+D3 relaxation, 3 runs (12 atoms, spin-polarised): from 18 s (256 k-points, 6 steps) to 30 s (216 k-points, 6 steps) on 16 vCPUs, summing to 67 s.", "r²SCAN+D3 single point, 9 runs: from 9 s (6 atoms, 7×7×7 k-mesh, light settings) to 48 s (12 atoms, 256 k-points, spin-polarised, light settings) on 4 vCPUs (AMD EPYC), summing to 3.5 min.", "r²SCAN+D3 single point (12 atoms, 500 k-points, spin-polarised): 22 s on 16 vCPUs (AMD EPYC).", "r²SCAN+D3 single point with band energies (6 atoms, 1,024 k-points, bands at 96 k-points, spin-polarised): 26 s on 4 vCPUs (AMD EPYC).", "s-dftd3, D3 dispersion energies at several volumes (6 atoms): 2 s on 4 vCPUs (Intel Xeon).", "Together these used 43 vCPU-minutes."]}}